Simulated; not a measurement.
{"formula": "CsGaHP3O10", "space_group": "C2", "property": "Seebeck coefficient against doping and temperature", "of": {"carriers": "electrons"}, "method": {"name": "Boltzmann equation at a constant relaxation time, on r²SCAN's bands with spin–orbit coupling", "program": "The DFT code and BoltzTraP2 26.3.1", "known_error": "In our only tests with gaps over 1 eV in r²SCAN, on three oxides and TiCoSb, whose gaps reach 2.2 eV, it fell short of all 14 measured coefficients, typically by a third."}, "notes": ["BoltzTraP2 interpolated the bands from 217 k-points that symmetry leaves distinct, and misses further points near the edges by about 1 meV.", "Each mass is that of one parabolic band with as many electrons and the same conductivity or Seebeck coefficient.", "The values without an axis are for grains of all orientations side by side. In so low a symmetry the axes are the conductivity's principal ones, which are found anew at each doping and temperature.", "While one sign of carrier conducts, the coefficient depends on how the relaxation time changes with energy, and not on its length. The second set of values has scattering in proportion to the density of states, which in doped crystals missed measurements by more, nearly always falling short, and sometimes had the wrong sign.", "The highest power factor is sought among the dopings of 10¹⁷ to 10²¹ per cm³ that give the coefficient the carriers' own sign, and leave the Fermi level within 0.5 eV of the gap.", "Doping only moves the Fermi level in the static crystal's bands, which is crude at 10²¹ per cm³. Phonon drag and polarons are left out, and whether the crystal can be so doped or so heated isn't calculated.", "The remaining notes are on the crystal's structure and ground state.", "The gap in r²SCAN is typically 20 to 30% too narrow, by our tests."], "caution": "Some of these results are doubtful; see the notes after them.", "structure": {"cell": {"a": 9.066, "b": 8.756, "c": 6.23, "beta": 111.88}, "sites": [["Cs", "2a", 0, 0, 0], ["Ga", "2b", 0, 0.6645, 0.5], ["H", "2b", 0, 0.2541, 0.5], ["P", "2a", 0, 0.5678, 0], ["P", "4c", 0.1819, 0.3831, 0.3946], ["O", "4c", 0.0517, 0.6603, 0.8383], ["O", "4c", 0.0596, 0.2568, 0.3579], ["O", "4c", 0.1431, 0.4581, 0.1384], ["O", "4c", 0.1494, 0.8297, 0.534], ["O", "4c", 0.1658, 0.5103, 0.5495]], "relaxed_in": "r²SCAN", "starting_structure": "a measured one from the Crystallography Open Database"}, "values": {"net_doping_per_cm3": [1e+18, 1e+19, 1e+20, 1e+21], "seebeck_coefficient_microvolt_per_K": {"300 K": [-403, -212, -68, null], "600 K": [-493, -297, -123, null], "900 K": [-546, -349, -165, null]}, "seebeck_coefficient_with_scattering_by_density_of_states_microvolt_per_K": {"300 K": [-354, -169, -44, null], "600 K": [-444, -250, -87, null], "900 K": [-496, -300, -122, null]}, "seebeck_coefficient_by_axis_microvolt_per_K": {"best conducting": {"300 K": [-403, -212, -68, null], "600 K": [-493, -297, -124, null], "900 K": [-546, -350, -166, null]}, "second": {"300 K": [-403, -212, -68, null], "600 K": [-493, -297, -123, null], "900 K": [-546, -349, -165, null]}, "third": {"300 K": [-402, -212, -68, null], "600 K": [-492, -297, -123, null], "900 K": [-545, -348, -164, null]}}, "conductivity_over_relaxation_time_1e18_per_ohm_m_s": {"300 K": [0.056, 0.56, 5.4, null], "600 K": [0.055, 0.55, 5.3, null], "900 K": [0.053, 0.53, 5.2, null]}, "conductivity_over_relaxation_time_by_axis_1e18_per_ohm_m_s": {"best conducting": {"300 K": [0.061, 0.61, 5.9, null], "600 K": [0.06, 0.6, 5.8, null], "900 K": [0.058, 0.58, 5.7, null]}, "second": {"300 K": [0.054, 0.54, 5.2, null], "600 K": [0.053, 0.53, 5.2, null], "900 K": [0.052, 0.52, 5.0, null]}, "third": {"300 K": [0.053, 0.53, 5.1, null], "600 K": [0.052, 0.51, 5.0, null], "900 K": [0.05, 0.5, 4.9, null]}}, "fermi_level_above_the_conduction_band_bottom_eV": {"300 K": [-0.06, 0.01, 0.15, null], "600 K": [-0.17, -0.04, 0.14, null], "900 K": [-0.3, -0.12, 0.11, null]}, "conductivity_mass_in_electron_masses": {"300 K": [0.5, 0.5, 0.52, null], "600 K": [0.51, 0.52, 0.53, null], "900 K": [0.53, 0.53, 0.54, null]}, "seebeck_mass_in_electron_masses": {"300 K": [0.49, 0.49, 0.5, null], "600 K": [0.5, 0.5, 0.5, null], "900 K": [0.5, 0.5, 0.51, null]}, "highest_power_factor_over_relaxation_time_1e10_W_per_m_K2_s": {"300 K": 2.9, "600 K": 8.1, "900 K": 15}, "doping_at_that_power_factor_per_cm3": {"300 K": 3e+19, "600 K": 8e+19, "900 K": 2e+20}, "seebeck_coefficient_at_that_power_factor_microvolt_per_K": {"300 K": -129, "600 K": -136, "900 K": -136}, "gap_of_these_bands_eV": 5.7}, "ground_state": {"method": "r²SCAN", "program": "dft", "energy_above_hull_meV_per_atom": 0, "magnetic_order": "none"}, "notes_on_the_results": {"notes": ["The bands have a gap of 5.70 eV, against a gap of 5.70 eV without spin–orbit coupling.", "Within 0.3 eV of their bottom, the conduction bands have minima at Γ (one valley).", "A null Seebeck coefficient at one doping is where the Fermi level would lie over 0.5 eV beyond the gap, which wasn't calculated."]}, "run_times": {"this_property": ["r²SCAN+SOC single point with band energies, 3 runs (16 atoms, 45 k-points): from 26 s (bands at 41 k-points) to 56 s (bands at 162 k-points) on 16 vCPUs (AMD EPYC), summing to 1.8 min.", "BoltzTraP2, band interpolation and Boltzmann transport (16 atoms, 16 bands, 217 irreducible k-points): 7 s on 4 vCPUs (AMD EPYC).", "BoltzTraP2, band interpolation and search for valleys (16 atoms, 16 bands, 217 irreducible k-points): 3 s on 4 vCPUs (AMD EPYC).", "Together these used 30 vCPU-minutes."]}}